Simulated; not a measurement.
{"series": "Wet etching by water, with 3 further water molecules: Si–OSiH₃, with OH or OSiH₃ on the centre", "what_changes": "the number of OSiH₃ groups on the centre", "about": "These values are gathered from the members' own records, and the series may have further members that aren't given here. A pair of members is compared in the methods that have both. The methods disagree on it if two put it in opposite orders, each by more than any stated margin, and it's otherwise too close to tell if one is within that margin. Signs are counted likewise. A percentage is null where the mean size is within the margin. Agreement between methods doesn't show that they're right.", "quantities": [{"quantity": "the free-energy barrier at 25 °C, in kJ/mol, as the largest rise from the separate reactants, their complex or an intermediate", "methods_and_checks": ["Each cluster is a free molecule, whose name gives the bond that breaks after a dash, or as atoms 1 and 2 of its SMILES, and one step's rate isn't a film's etch rate. The functionals' values are def2-TZVPD single points by PySCF 2.15.1, in SMD water unless another continuum is named, on B3LYP-D4's structures, which a learned potential proposed, and with B3LYP-D4's vibrations. Any CCSD(T) is Psi4 1.11's DLPNO, with MP2's correction to the basis limit and ωB97M-V's solvation. The separate reactants are the cluster alone, and the etchant with its waters, each at 1 mol/L but for water, which is pure. Every method's barrier is along the path whose top is the lowest found by ωB97M-V, though it may start from a minimum beside that path, and every method's highest free energy is on that same path, which needn't be the lowest by the other methods. These calculations missed their check against measurements. ωB97M-V's barriers are 13 kJ/mol (17%) off on average for molecules in water, and order 49 of 53 clearly different pairs rightly, but its differences are about as far off as the measured ones are large. Against films' etch rates it's 27 kJ/mol (30%) off for Si, Ge and their compounds, and 44 (54%) too low for metals' oxides. It orders only 24 of 35 clear pairs of films rightly, and wrongly makes nitride faster than silica in dilute HF, and Ge slower than Si in H₂O₂."], "members": [{"member": "Si(OH)₃–OSiH₃", "note": "Associative.", "ωB97M-V": 85.5, "PBE0-D3(BJ)": 79.7, "r²SCAN-D4": 72.7, "LC-ωPBE-D3(BJ)": 84.4, "CCSD(T)": 95.3, "ωB97M-V in C-PCM": 92.6}, {"member": "Si(OSiH₃)(OH)₂–OSiH₃", "note": "Associative.", "ωB97M-V": 90.3, "PBE0-D3(BJ)": 86.1, "r²SCAN-D4": 77.9, "LC-ωPBE-D3(BJ)": 89.9, "CCSD(T)": 99.4, "ωB97M-V in C-PCM": 96.2}, {"member": "Si(OSiH₃)₂(OH)–OSiH₃", "note": "Associative.", "ωB97M-V": 82.1, "PBE0-D3(BJ)": 79.7, "r²SCAN-D4": 72.4, "LC-ωPBE-D3(BJ)": 82.1, "CCSD(T)": 94.1, "ωB97M-V in C-PCM": 89.0}, {"member": "Si(OSiH₃)₃–OSiH₃", "note": "Associative.", "ωB97M-V": 89.0, "PBE0-D3(BJ)": 87.2, "r²SCAN-D4": 79.2, "LC-ωPBE-D3(BJ)": 86.8, "ωB97M-V in C-PCM": 97.5}], "agreement": {"margin": 4.0, "all methods": {"on_each_member's_sign": {"agree": 4, "disagree": 0}, "on_each_pair's_order": {"agree": 2, "disagree": 0, "too_close_to_tell": 4}}, "PBE0-D3(BJ) against ωB97M-V": {"on_each_member's_sign": {"agree": 4, "disagree": 0}, "on_each_pair's_order": {"agree": 3, "disagree": 0, "too_close_to_tell": 3}, "mean_difference": -3.55, "mean_absolute_difference_as_percent_of_the_mean_size": 4.1, "mean_absolute_difference_in_changes_between_members_as_percent_of_their_mean_size": 49.1}, "r²SCAN-D4 against ωB97M-V": {"on_each_member's_sign": {"agree": 4, "disagree": 0}, "on_each_pair's_order": {"agree": 3, "disagree": 0, "too_close_to_tell": 3}, "mean_difference": -11.2, "mean_absolute_difference_as_percent_of_the_mean_size": 12.9, "mean_absolute_difference_in_changes_between_members_as_percent_of_their_mean_size": 42.3}, "LC-ωPBE-D3(BJ) against ωB97M-V": {"on_each_member's_sign": {"agree": 4, "disagree": 0}, "on_each_pair's_order": {"agree": 3, "disagree": 0, "too_close_to_tell": 3}, "mean_difference": -0.925, "mean_absolute_difference_as_percent_of_the_mean_size": 1.1, "mean_absolute_difference_in_changes_between_members_as_percent_of_their_mean_size": 26.0}, "ωB97M-V in C-PCM against ωB97M-V": {"on_each_member's_sign": {"agree": 4, "disagree": 0}, "on_each_pair's_order": {"agree": 2, "disagree": 0, "too_close_to_tell": 4}, "mean_difference": 7.1, "mean_absolute_difference_as_percent_of_the_mean_size": 8.2, "mean_absolute_difference_in_changes_between_members_as_percent_of_their_mean_size": 28.5}, "CCSD(T) against ωB97M-V": {"on_each_member's_sign": {"agree": 3, "disagree": 0}, "on_each_pair's_order": {"agree": 2, "disagree": 0, "too_close_to_tell": 1}, "mean_difference": 10.3, "mean_absolute_difference_as_percent_of_the_mean_size": 12.0, "mean_absolute_difference_in_changes_between_members_as_percent_of_their_mean_size": 35.4}}}, {"quantity": "the path's highest free energy above the separate reactants at 25 °C, in kJ/mol", "methods_and_checks": ["Each cluster is a free molecule, whose name gives the bond that breaks after a dash, or as atoms 1 and 2 of its SMILES, and one step's rate isn't a film's etch rate. The functionals' values are def2-TZVPD single points by PySCF 2.15.1, in SMD water unless another continuum is named, on B3LYP-D4's structures, which a learned potential proposed, and with B3LYP-D4's vibrations. Any CCSD(T) is Psi4 1.11's DLPNO, with MP2's correction to the basis limit and ωB97M-V's solvation. The separate reactants are the cluster alone, and the etchant with its waters, each at 1 mol/L but for water, which is pure. Every method's barrier is along the path whose top is the lowest found by ωB97M-V, though it may start from a minimum beside that path, and every method's highest free energy is on that same path, which needn't be the lowest by the other methods. These calculations missed their check against measurements. ωB97M-V's barriers are 13 kJ/mol (17%) off on average for molecules in water, and order 49 of 53 clearly different pairs rightly, but its differences are about as far off as the measured ones are large. Against films' etch rates it's 27 kJ/mol (30%) off for Si, Ge and their compounds, and 44 (54%) too low for metals' oxides. It orders only 24 of 35 clear pairs of films rightly, and wrongly makes nitride faster than silica in dilute HF, and Ge slower than Si in H₂O₂."], "members": [{"member": "Si(OH)₃–OSiH₃", "ωB97M-V": 85.5, "PBE0-D3(BJ)": 79.7, "r²SCAN-D4": 72.7, "LC-ωPBE-D3(BJ)": 84.4, "CCSD(T)": 95.3, "ωB97M-V in C-PCM": 92.6}, {"member": "Si(OSiH₃)(OH)₂–OSiH₃", "ωB97M-V": 90.3, "PBE0-D3(BJ)": 86.1, "r²SCAN-D4": 77.9, "LC-ωPBE-D3(BJ)": 89.9, "CCSD(T)": 99.4, "ωB97M-V in C-PCM": 96.2}, {"member": "Si(OSiH₃)₂(OH)–OSiH₃", "ωB97M-V": 82.1, "PBE0-D3(BJ)": 79.7, "r²SCAN-D4": 72.4, "LC-ωPBE-D3(BJ)": 82.1, "CCSD(T)": 94.1, "ωB97M-V in C-PCM": 89.0}, {"member": "Si(OSiH₃)₃–OSiH₃", "ωB97M-V": 89.0, "PBE0-D3(BJ)": 87.2, "r²SCAN-D4": 79.2, "LC-ωPBE-D3(BJ)": 86.8, "ωB97M-V in C-PCM": 97.5}], "agreement": {"margin": 4.0, "all methods": {"on_each_member's_sign": {"agree": 4, "disagree": 0}, "on_each_pair's_order": {"agree": 2, "disagree": 0, "too_close_to_tell": 4}}, "PBE0-D3(BJ) against ωB97M-V": {"on_each_member's_sign": {"agree": 4, "disagree": 0}, "on_each_pair's_order": {"agree": 3, "disagree": 0, "too_close_to_tell": 3}, "mean_difference": -3.55, "mean_absolute_difference_as_percent_of_the_mean_size": 4.1, "mean_absolute_difference_in_changes_between_members_as_percent_of_their_mean_size": 49.1}, "r²SCAN-D4 against ωB97M-V": {"on_each_member's_sign": {"agree": 4, "disagree": 0}, "on_each_pair's_order": {"agree": 3, "disagree": 0, "too_close_to_tell": 3}, "mean_difference": -11.2, "mean_absolute_difference_as_percent_of_the_mean_size": 12.9, "mean_absolute_difference_in_changes_between_members_as_percent_of_their_mean_size": 42.3}, "LC-ωPBE-D3(BJ) against ωB97M-V": {"on_each_member's_sign": {"agree": 4, "disagree": 0}, "on_each_pair's_order": {"agree": 3, "disagree": 0, "too_close_to_tell": 3}, "mean_difference": -0.925, "mean_absolute_difference_as_percent_of_the_mean_size": 1.1, "mean_absolute_difference_in_changes_between_members_as_percent_of_their_mean_size": 26.0}, "ωB97M-V in C-PCM against ωB97M-V": {"on_each_member's_sign": {"agree": 4, "disagree": 0}, "on_each_pair's_order": {"agree": 2, "disagree": 0, "too_close_to_tell": 4}, "mean_difference": 7.1, "mean_absolute_difference_as_percent_of_the_mean_size": 8.2, "mean_absolute_difference_in_changes_between_members_as_percent_of_their_mean_size": 28.5}, "CCSD(T) against ωB97M-V": {"on_each_member's_sign": {"agree": 3, "disagree": 0}, "on_each_pair's_order": {"agree": 2, "disagree": 0, "too_close_to_tell": 1}, "mean_difference": 10.3, "mean_absolute_difference_as_percent_of_the_mean_size": 12.0, "mean_absolute_difference_in_changes_between_members_as_percent_of_their_mean_size": 35.4}}}, {"quantity": "the free energy of the whole reaction with the neutral reagent, between separate molecules with no explicit water at 25 °C, in kJ/mol", "methods_and_checks": ["Each cluster is a free molecule, whose name gives the bond that breaks after a dash, or as atoms 1 and 2 of its SMILES, and one step's rate isn't a film's etch rate. The functionals' values are def2-TZVPD single points by PySCF 2.15.1, in SMD water unless another continuum is named, on B3LYP-D4's structures, which a learned potential proposed, and with B3LYP-D4's vibrations. Any CCSD(T) is Psi4 1.11's DLPNO, with MP2's correction to the basis limit and ωB97M-V's solvation. The separate reactants are the cluster alone, and the etchant with its waters, each at 1 mol/L but for water, which is pure.", "Against eight measured equilibria, ωB97M-V's net reactions are 28 kJ/mol (109%) too favourable for the four in which HF replaces a borate's OH, and 6 (47%) off on average for the rest."], "members": [{"member": "Si(OH)₃–OSiH₃", "ωB97M-V": 4.7, "PBE0-D3(BJ)": 5.0, "r²SCAN-D4": 3.9, "LC-ωPBE-D3(BJ)": 6.6, "CCSD(T)": 7.1, "ωB97M-V in C-PCM": 5.4}, {"member": "Si(OSiH₃)(OH)₂–OSiH₃", "ωB97M-V": 6.2, "PBE0-D3(BJ)": 7.0, "r²SCAN-D4": 5.2, "LC-ωPBE-D3(BJ)": 8.9, "CCSD(T)": 8.4, "ωB97M-V in C-PCM": 6.6}, {"member": "Si(OSiH₃)₂(OH)–OSiH₃", "ωB97M-V": 3.9, "PBE0-D3(BJ)": 5.3, "r²SCAN-D4": 3.0, "LC-ωPBE-D3(BJ)": 7.3, "CCSD(T)": 6.0, "ωB97M-V in C-PCM": 4.2}, {"member": "Si(OSiH₃)₃–OSiH₃", "ωB97M-V": 7.6, "PBE0-D3(BJ)": 8.5, "r²SCAN-D4": 7.2, "LC-ωPBE-D3(BJ)": 10.4, "CCSD(T)": 9.8, "ωB97M-V in C-PCM": 8.5}], "agreement": {"margin": 4.0, "all methods": {"on_each_member's_sign": {"agree": 2, "disagree": 0, "too_close_to_tell": 2}, "on_each_pair's_order": {"agree": 0, "disagree": 0, "too_close_to_tell": 6}}, "PBE0-D3(BJ) against ωB97M-V": {"on_each_member's_sign": {"agree": 3, "disagree": 0, "too_close_to_tell": 1}, "on_each_pair's_order": {"agree": 0, "disagree": 0, "too_close_to_tell": 6}, "mean_difference": 0.85, "mean_absolute_difference_as_percent_of_the_mean_size": 15.2, "mean_absolute_difference_in_changes_between_members_as_percent_of_their_mean_size": null}, "r²SCAN-D4 against ωB97M-V": {"on_each_member's_sign": {"agree": 2, "disagree": 0, "too_close_to_tell": 2}, "on_each_pair's_order": {"agree": 0, "disagree": 0, "too_close_to_tell": 6}, "mean_difference": -0.775, "mean_absolute_difference_as_percent_of_the_mean_size": 13.8, "mean_absolute_difference_in_changes_between_members_as_percent_of_their_mean_size": null}, "LC-ωPBE-D3(BJ) against ωB97M-V": {"on_each_member's_sign": {"agree": 3, "disagree": 0, "too_close_to_tell": 1}, "on_each_pair's_order": {"agree": 0, "disagree": 0, "too_close_to_tell": 6}, "mean_difference": 2.7, "mean_absolute_difference_as_percent_of_the_mean_size": 48.2, "mean_absolute_difference_in_changes_between_members_as_percent_of_their_mean_size": null}, "CCSD(T) against ωB97M-V": {"on_each_member's_sign": {"agree": 3, "disagree": 0, "too_close_to_tell": 1}, "on_each_pair's_order": {"agree": 0, "disagree": 0, "too_close_to_tell": 6}, "mean_difference": 2.23, "mean_absolute_difference_as_percent_of_the_mean_size": 39.7, "mean_absolute_difference_in_changes_between_members_as_percent_of_their_mean_size": null}, "ωB97M-V in C-PCM against ωB97M-V": {"on_each_member's_sign": {"agree": 3, "disagree": 0, "too_close_to_tell": 1}, "on_each_pair's_order": {"agree": 0, "disagree": 0, "too_close_to_tell": 6}, "mean_difference": 0.575, "mean_absolute_difference_as_percent_of_the_mean_size": 10.3, "mean_absolute_difference_in_changes_between_members_as_percent_of_their_mean_size": null}}}]}